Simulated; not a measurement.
{"formula": "MgCdGe2As4", "space_group": "I-4", "property": "relaxed structure and formation energy", "method": {"name": "r²SCAN+rVV10", "program": "dft", "known_error": "On compounds with a large volume per atom in our tests, it missed measured formation enthalpies by 0.06 eV per atom and volumes by 1.7% on average. Its competing phases and elements may have used any of our builds. Put on one zero, their energies agreed within 0.13 meV per atom in nine of ten, but about one magnetic run in fifty ended in another state."}, "notes": ["A learned potential took the relaxation's first steps, and DFT finished it. No distortion of lower symmetry was looked for, except any that an order of spins or orbitals brings, so the crystal may be unstable against one.", "The hull is built from a list of measured and predicted phases of these elements, in the same method. Most of those were relaxed by a learned potential and then loosely by DFT, which in a few left the potential's cell as it was.", "A label such as Ge1 counts that element's sites, in the structure's order.", "Our list of phases has no other structure of this formula, so none was compared."], "caution": "Some of these results are doubtful; see the notes after them.", "values": {"formation_energy_eV_per_atom": -0.24, "energy_above_hull_meV_per_atom": 6, "cohesive_energy_eV_per_atom": 3.18, "band_gap_eV": 0.78, "gap_is_direct": true, "least_direct_gap_eV": 0.78, "density_g_per_cm3": 4.9, "volume_Å3_per_atom": 24.65, "magnetic_order": "none", "dimensions_of_bonding": 3, "is_polar": false, "nearest_neighbours_Å": {"Ge–As": 2.43, "Mg–As": 2.6, "Cd–As": 2.64}, "neighbours": {"Mg": "4 As at 2.60 Å [MgAs₄ tetrahedron, angles 106 to 116°]", "Cd": "4 As at 2.64 Å [CdAs₄ tetrahedron, angles 107 to 115°]", "Ge1": "4 As at 2.43 Å [GeAs₄ tetrahedron]", "Ge2": "4 As at 2.43 Å [GeAs₄ tetrahedron]", "As": "2 Ge at 2.43 Å, 1 Mg at 2.60 Å and 1 Cd at 2.64 Å"}, "lowest_mixture_of_other_formulas": [{"formula": "CdGeAs2", "space_group": "I-42d", "share_of_atoms": 0.5, "formation_energy_eV_per_atom": -0.132, "structure_is_from": "the Materials Project"}, {"formula": "Mg3As2", "space_group": "Ia-3", "share_of_atoms": 0.208, "formation_energy_eV_per_atom": -0.78, "structure_is_from": "the Materials Project"}, {"formula": "GeAs", "space_group": "C2/m", "share_of_atoms": 0.167, "formation_energy_eV_per_atom": -0.056, "structure_is_from": "the Materials Project"}, {"formula": "GeAs2", "space_group": "Pbam", "share_of_atoms": 0.125, "formation_energy_eV_per_atom": -0.059, "structure_is_from": "the Materials Project"}], "energy_above_that_mixture_meV_per_atom": 6}, "structure": {"cell": {"a": 5.949, "c": 11.142}, "sites": [["Mg", "2a", 0, 0, 0], ["Cd", "2c", 0, 0.5, 0.25], ["Ge", "2b", 0, 0, 0.5], ["Ge", "2d", 0, 0.5, 0.75], ["As", "8g", 0.2232, 0.2532, 0.6232]], "relaxed_in": "r²SCAN+rVV10", "before_relaxation": {"source": "a calculated one from the Open Quantum Materials Database", "space_group": "I-4", "cell": {"a": 6.049, "c": 11.306}, "sites": [["Mg", "2a", 0, 0, 0], ["Cd", "2c", 0, 0.5, 0.25], ["Ge", "2b", 0, 0, 0.5], ["Ge", "2d", 0, 0.5, 0.75], ["As", "8g", 0.2247, 0.2536, 0.623]]}}, "notes_on_the_results": {"notes": ["Through its 4 As, Mg shares corners with 4 Cd and 8 Ge. Through its 4 As, Cd shares corners with 4 Mg and 8 Ge. Through its 4 As, each Ge shares corners with 4 Mg, 4 Cd and 4 Ge (Ge–As–Ge 114°).", "The formation energy is relative to hcp Mg, hcp Cd, diamond Ge and grey As.", "No moments survive from a start with parallel spins.", "The band gap is direct, at Γ.", "At its size, the gap in r²SCAN+rVV10 is typically 20 to 40% too narrow, by our tests, and can be under half the real one."]}, "run_times": {"relaxation_and_ground_state": ["The learned potential PET-MAD, first guess at the structure, which DFT may not use (8 atoms): 9 s on 4 vCPUs (Intel Xeon).", "r²SCAN+rVV10 single point, 3 runs (8 atoms): from 9 s (200 k-points) to 22 s (256 k-points) on 4 vCPUs, summing to 48 s.", "r²SCAN+rVV10 relaxation (8 atoms, 5×5×5 k-mesh, 5 steps): 6 s on 16 vCPUs (Intel Xeon).", "r²SCAN+rVV10 single point with band energies, 2 runs (8 atoms, 128 k-points): 7 s (bands at 3 k-points) and 17 s (bands at 97 k-points) on 4 vCPUs (AMD EPYC 9R45).", "Together these used 7.0 vCPU-minutes."]}}